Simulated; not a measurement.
{"formula": "MnFeAlSi", "space_group": "I-4m2", "property": "altermagnetism and spin splitting", "method": {"name": "r²SCAN", "program": "dft", "known_error": "Its classing of a given order agreed with a second analysis for all 137 antiferromagnets in our tests, so it is as sure as the calculated order and structure."}, "notes": ["These values belong to the calculated collinear order, which may well not be the real one, and another order would have others.", "In the calculated order, spins are parallel out to 2.60 Å, and opposed in all of the Fe–Mn pairs at 3.65 Å and in none of the Fe–Fe pairs at 3.68 Å. The real crystal's pattern can be another.", "The remaining notes are on the crystal's structure and ground state.", "r²SCAN puts the magnetic metals Cr, Fe and Co too low in energy beside many of their compounds, so one that has been made can seem unstable, most of all where that element is among its competing phases.", "r²SCAN can give a metal moments that are too large, or that the real one lacks, and can choose the wrong order."], "caution": "The crystal's structure or ground state is in some doubt; see the notes after the results.", "values": {"is_altermagnet": false, "largest_spin_moment_within_a_sphere_μB": 2.86}, "structure": {"cell": {"a": 3.677, "c": 7.307}, "sites": [["Mn", "2a", 0, 0, 0], ["Fe", "2b", 0, 0, 0.5], ["Al", "2c", 0, 0.5, 0.25], ["Si", "2d", 0, 0.5, 0.75]], "relaxed_in": "r²SCAN", "starting_structure": "a calculated one from the Alexandria database"}, "ground_state": {"method": "r²SCAN", "program": "dft", "energy_above_hull_meV_per_atom": 52, "magnetic_order": "antiferromagnetic"}, "notes_on_the_results": {"notes": ["It isn't an altermagnet, since a translation takes one spin's atoms to the other's, which makes the two spins' bands the same at every k-point. None of the orders that were searched is one.", "The remaining notes are on the crystal's structure and ground state.", "The crystal's relaxation began in space group F-43m with 4 atoms in the primitive cell, and didn't keep that symmetry.", "Against the structure on which the magnetic orders were first compared, the lowest one's relaxation strains the crystal by up to 20.0%."]}}